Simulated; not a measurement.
{"formula": "CdZn(SeCN)4", "space_group": "I-4", "property": "band gap", "method": {"name": "HSE06, without phonons or spin–orbit coupling, but for the values that name the coupling", "program": "dft", "known_error": "In our tests on crystals other than halides to which it gave 4 to 6 eV, HSE06 missed 14 measured band gaps by 0.4 eV on average, nearly always too narrow, and 28 edges of absorption by as much, either way."}, "notes": ["Coordinates of k are in the reciprocal axes of the conventional cell."], "structure": {"cell": {"a": 11.307, "c": 4.833}, "sites": [["Cd", "2a", 0, 0, 0], ["Zn", "2c", 0, 0.5, 0.25], ["C", "8g", 0.0686, 0.283, 0.8901], ["N", "8g", 0.0408, 0.365, 0.0195], ["Se", "8g", 0.1151, 0.1587, 0.6856]], "relaxed_in": "r²SCAN", "starting_structure": "a measured one from the Crystallography Open Database"}, "values": {"band_gap_eV": 4.19, "gap_type": "indirect", "valence_top_at": "zone-boundary point k = (0.5, 0, 0.5)", "conduction_bottom_at": "Γ", "least_direct_gap_eV": 4.44, "least_direct_gap_at": "Γ", "band_gap_with_spin_orbit_eV": 4.17}, "ground_state": {"method": "r²SCAN", "program": "dft", "energy_above_hull_meV_per_atom": 346, "band_gap_eV": 3.56, "magnetic_order": "none"}, "notes_on_the_results": {"notes": ["The gap with spin–orbit coupling is HSE06's, less the 0.02 eV that the coupling takes from the gap in r²SCAN on this structure."]}, "run_times": {"this_property": ["HSE06 single point with band energies (14 atoms, 24 k-points, bands at 1 k-point): 17 s on 16 vCPUs (AMD EPYC).", "r²SCAN+SOC single point with band energies (14 atoms, 45 k-points, with a search for the band edges over many further k-points): 34 s on 16 vCPUs (AMD EPYC).", "Together these used 14 vCPU-minutes.", "Of these, the runs added for a study of the band edges with spin–orbit coupling (methods run: r²SCAN+SOC) used 9.1 vCPU-minutes.", "A calculation may also rest on runs that weren't added for it."]}}